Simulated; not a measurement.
{"material": "amorphous SiO₂/largely crystalline HfO₂ with an oxide layer of 50% Nd and 50% P", "family": "dipole layers between amorphous silica and largely crystalline hafnia", "design": {"dopant": "Nd", "codopant": "P", "share": 50}, "added_cations_1e14_per_cm2": {"Nd": 3.63, "P": 3.63}, "method": "Learned potentials made this structure. NEP89 quenched the two films, and PET-MAD relaxed them, and then, with every mass set to 25 u, melted the middle of the stack at 5000 K, held it at 3200 K for 4.5 ps, cooled it to 1400 K in 9 ps and then to 100 K, and relaxed it. r²SCAN in our DFT code at 500 eV (PAW, Γ point, dipole correction) then relaxed it for up to 12 steps, towards 0.12 eV/Å. Atoms tagged 0 stayed where the potentials put them, and those tagged 2 moved as one body. The undoped stacks' and crystalline oxides' values were calculated beforehand in our DFT code, with the same PAW files. A threshold shift is the vacuum step of a blank, which is the same stack with a layer of HfO₂, less this stack's. The learned potential is poor for open 4f shells, so it melted La in place of Nd, and only the DFT relaxation tells the two apart. There Nd is trivalent, with its 4f electrons held in the core, so their levels are left out of the gap. In trials with P alone, no chain of bonds joined the silica to the hafnia in 3 of 16 cells. The shift of such a cell is that of two separate faces with the oxide between them, and not of a bonded gate stack.", "check_against_measurements": "This method missed its check: for six elements, differences between mean shifts were 0.32 V off, where 0.25 was allowed and predicting no change gives 0.44. That supports a large change's direction, and not its size. The other quantities are unchecked. No measured shift was compared for Nd. No measured shift was compared for P.", "limits": "There is no silicon channel, gate metal or fixed charge, and the layer was put at the interface by hand. The potentials have no explicit long-range electrostatics. PET-MAD's energies favour large dipoles more than r²SCAN's do, so it probably exaggerates differences between layers. The slab's free faces can set its gap. The melt's height is fixed by an assumed volume for each oxide, which the added thickness mostly repeats.", "note": "This is one small glass. Its step scatters from glass to glass by 0.6 to 1.2 V, depending on the layer, so only the mean of many is a prediction. A state's shares are as our DFT code divides it among the atoms, and another division would give other shares.", "caution": "Some of these results are doubtful; see the notes after them.", "zero_of_the_shifts": "The blank only adds HfO₂ to HfO₂, which should shift nothing, yet its vacuum step lies 0.26 ± 0.05 V from that of the stack with no layer, for an unknown cause. So the zero of these shifts is unsure by about that much, and those from the blank were mostly more negative than the measured ones.", "threshold_shift_of_all_cells_V": {"mean": -0.519, "standard_error": 0.081, "cells": 128, "mean_from_the_stack_with_no_layer": -0.254}, "r2SCAN": {"vacuum_step_hafnia_less_silica_eV": -1.169, "slab_gap_eV": 4.279, "highest_filled_state_shares": {"O": 0.95, "Si": 0.0, "Hf": 0.05, "P": 0.0, "Nd": 0.0}, "lowest_empty_state_shares": {"O": 0.46, "Si": 0.0, "Hf": 0.07, "P": 0.01, "Nd": 0.46}, "threshold_shift_V": -0.737, "largest_force_left_eV_per_angstrom": 0.109, "dopants": {"Nd": {"effective_coordination_number": 4.39, "oxygen_bond_angstrom": 2.313, "share_of_its_oxygens_on_Si": 0.32, "share_of_its_oxygens_on_Hf": 0.42}, "P": {"effective_coordination_number": 3.91, "oxygen_bond_angstrom": 1.536, "share_of_its_oxygens_on_Si": 0.2, "share_of_its_oxygens_on_Hf": 0.47}}, "Si_O_Si_bridges": 44, "oxygens_on_one_Si": 8, "O_O_bonds": 0}, "structure_from_the_learned_potentials": {"cell_angstrom": [10.5, 10.5, 30.0], "elements": "O O O O O Si O Si O O O O Si O Si O Si O Si O O O O Si O Si Si Si O Si O O O Si O Si Si O Si Si O O Si O O Si O Si O O O O O O O Si Si O O O O Si O O O O O O Si O O Si O Hf O O O O Hf Hf O O Hf O O Hf O O Hf O Hf O O O O O Hf O Hf O O O O O O O Hf O O O Hf Hf Hf O O Hf O Hf Hf O O O Hf Hf Hf O O O O O O Hf Hf Hf O O Hf O O O O O O Hf P O O O O P O O Nd O O O Nd P O O Nd O O O Nd O O P", "tags": "000101110101011001100000000101101110000000101101110011000101111110111101122221211211221121212222121122221221211221121212221111222112111211111212111111111111111111111111", "positions_angstrom": [[1.98, 3.914, 7.943], [7.871, 2.614, 8.06], [5.545, 5.747, 6.564], [4.275, 6.863, 8.913], [4.013, 0.08, 5.984], [1.18, 0.44, 12.193], [3.581, 4.966, 10.544], [2.134, 4.838, 11.215], [9.98, 6.447, 5.183], [7.662, 1.038, 12.529], [4.756, 4.007, 8.332], [3.293, 9.6, 10.292], [0.583, 4.335, 8.672], [5.568, 8.554, 10.565], [2.618, 9.487, 13.498], [0.914, 9.46, 8.922], [7.845, 2.907, 6.445], [2.063, 3.541, 12.232], [2.139, 10.401, 9.5], [8.814, 4.104, 5.924], [8.344, 1.584, 5.61], [6.611, 7.559, 8.242], [1.002, 4.284, 5.529], [5.262, 9.753, 6.6], [1.362, 9.98, 6.408], [8.335, 0.04, 6.132], [10.143, 5.045, 6.023], [8.889, 0.473, 11.655], [5.351, 8.254, 5.977], [6.147, 0.911, 13.074], [10.222, 1.03, 12.481], [2.798, 0.661, 8.236], [4.255, 3.666, 16.422], [4.517, 9.504, 11.364], [2.638, 9.054, 15.002], [9.176, 7.733, 5.821], [5.084, 4.227, 6.763], [10.095, 8.07, 7.118], [2.203, 3.553, 6.354], [0.196, 9.522, 7.473], [6.27, 3.27, 6.195], [4.989, 9.603, 8.188], [6.443, 3.921, 13.575], [9.394, 0.018, 7.387], [8.822, 1.175, 10.178], [4.667, 5.308, 9.375], [2.123, 1.965, 6.05], [1.497, 4.451, 13.508], [8.973, 9.381, 11.592], [8.417, 6.2, 11.102], [6.756, 10.362, 6.472], [8.835, 9.25, 5.203], [9.469, 4.4, 15.924], [5.216, 0.387, 11.833], [10.26, 2.956, 8.845], [2.582, 0.539, 6.637], [6.294, 7.138, 6.694], [2.444, 0.639, 13.221], [7.734, 7.048, 6.013], [5.519, 5.816, 16.985], [8.166, 3.693, 10.41], [7.368, 5.032, 10.878], [6.47, 4.695, 12.201], [1.62, 5.837, 12.477], [1.504, 0.839, 10.653], [10.331, 5.324, 7.625], [6.186, 5.423, 9.86], [0.959, 5.02, 10.098], [8.767, 2.585, 9.399], [5.783, 2.461, 13.512], [3.7, 4.014, 5.946], [5.312, 8.174, 9.008], [7.113, 10.417, 19.05], [1.809, 7.361, 23.29], [5.307, 0.678, 24.817], [0.059, 0.991, 22.991], [5.306, 3.485, 24.755], [9.858, 4.618, 18.772], [8.81, 2.111, 23.285], [5.285, 6.276, 19.17], [8.718, 2.366, 21.144], [1.807, 0.678, 24.812], [3.5, 3.87, 20.611], [7.026, 2.451, 19.163], [5.31, 8.738, 24.763], [5.31, 7.362, 23.294], [3.716, 5.039, 18.882], [1.605, 10.159, 20.789], [3.56, 10.026, 24.389], [1.866, 7.716, 21.196], [0.06, 10.028, 24.387], [5.338, 4.954, 20.784], [3.558, 0.992, 22.997], [8.809, 5.925, 24.815], [5.304, 5.924, 24.817], [7.063, 8.77, 22.812], [1.882, 1.169, 19.56], [0.058, 6.244, 22.995], [8.733, 1.126, 19.534], [5.252, 7.584, 21.101], [1.807, 5.924, 24.81], [3.558, 6.245, 22.995], [1.805, 3.485, 24.75], [7.058, 6.246, 23.002], [1.686, 4.756, 20.499], [3.552, 3.514, 22.8], [0.056, 4.774, 24.379], [5.322, 10.111, 20.828], [0.058, 8.765, 22.809], [5.288, 2.381, 21.08], [6.989, 3.765, 20.731], [3.555, 4.775, 24.381], [5.307, 2.11, 23.288], [8.87, 10.096, 20.906], [8.84, 7.599, 21.136], [7.06, 10.028, 24.393], [3.477, 10.354, 19.188], [1.807, 2.11, 23.281], [7.05, 8.994, 20.658], [1.812, 8.736, 24.758], [8.807, 3.486, 24.754], [0.054, 3.516, 22.796], [0.023, 3.769, 20.675], [8.418, 3.813, 17.596], [0.109, 8.848, 20.764], [10.094, 10.065, 18.743], [7.057, 3.519, 22.802], [7.059, 0.996, 23.003], [8.81, 8.737, 24.767], [8.017, 3.783, 14.049], [0.124, 2.152, 19.38], [7.057, 4.775, 24.386], [5.281, 1.042, 19.387], [3.574, 8.802, 20.651], [8.763, 4.933, 21.01], [8.813, 0.679, 24.814], [8.713, 6.333, 19.515], [3.452, 2.416, 19.105], [0.788, 8.626, 17.141], [7.214, 5.005, 18.914], [10.382, 4.073, 13.59], [3.567, 8.768, 22.807], [7.071, 7.546, 19.226], [8.81, 7.364, 23.295], [0.139, 10.103, 17.285], [9.092, 6.143, 14.088], [2.099, 4.483, 14.941], [1.416, 0.474, 17.356], [1.226, 9.256, 12.538], [5.479, 4.506, 16.213], [1.319, 6.315, 17.2], [1.906, 2.352, 21.197], [2.211, 4.202, 17.279], [8.84, 1.929, 17.514], [4.012, 7.846, 18.835], [6.704, 3.565, 16.483], [3.597, 9.363, 17.028], [0.233, 7.218, 17.674], [9.599, 10.256, 16.237], [0.157, 7.376, 19.235], [7.143, 0.753, 16.304], [3.883, 8.839, 12.697], [5.648, 4.84, 14.674], [5.188, 0.528, 17.342], [9.895, 7.424, 12.128], [6.106, 0.039, 14.412], [9.288, 6.92, 17.358], [9.23, 4.69, 14.439]]}, "structure_after_r2SCAN": {"cell_angstrom": [10.5, 10.5, 30.0], "elements": "O O O O O Si O Si O O O O Si O Si O Si O Si O O O O Si O Si Si Si O Si O O O Si O Si Si O Si Si O O Si O O Si O Si O O O O O O O Si Si O O O O Si O O O O O O Si O O Si O Hf O O O O Hf Hf O O Hf O O Hf O O Hf O Hf O O O O O Hf O Hf O O O O O O O Hf O O O Hf Hf Hf O O Hf O Hf Hf O O O Hf Hf Hf O O O O O O Hf Hf Hf O O Hf O O O O O O Hf P O O O O P O O Nd O O O Nd P O O Nd O O O Nd O O P", "tags": "000101110101011001100000000101101110000000101101110011000101111110111101122221211211221121212222121122221221211221121212221111222112111211111212111111111111111111111111", "positions_angstrom": [[1.98, 3.914, 7.943], [7.871, 2.614, 8.06], [5.545, 5.747, 6.564], [4.28, 6.867, 8.92], [4.013, 0.08, 5.984], [1.126, 0.392, 12.164], [3.596, 4.998, 10.568], [2.125, 4.862, 11.201], [9.98, 6.447, 5.183], [7.602, 1.155, 12.429], [4.756, 4.007, 8.332], [3.286, 9.585, 10.275], [0.583, 4.335, 8.672], [5.569, 8.567, 10.566], [2.548, 9.4, 13.442], [0.914, 9.46, 8.922], [7.845, 2.907, 6.445], [2.014, 3.545, 12.182], [2.136, 10.398, 9.498], [8.814, 4.104, 5.924], [8.344, 1.584, 5.61], [6.611, 7.559, 8.242], [1.002, 4.284, 5.529], [5.262, 9.753, 6.6], [1.362, 9.98, 6.408], [8.335, 0.04, 6.132], [10.143, 5.045, 6.023], [8.831, 0.483, 11.647], [5.351, 8.254, 5.977], [6.092, 1.078, 12.985], [10.181, 0.995, 12.471], [2.798, 0.661, 8.236], [4.137, 3.794, 16.246], [4.506, 9.513, 11.354], [2.502, 8.904, 14.923], [9.176, 7.733, 5.821], [5.084, 4.227, 6.763], [10.095, 8.07, 7.118], [2.203, 3.553, 6.354], [0.196, 9.522, 7.473], [6.27, 3.27, 6.195], [4.989, 9.603, 8.188], [6.356, 4.068, 13.445], [9.394, 0.018, 7.387], [8.837, 1.151, 10.149], [4.684, 5.312, 9.378], [2.123, 1.965, 6.05], [1.365, 4.417, 13.436], [8.864, 9.386, 11.67], [8.552, 6.224, 10.917], [6.756, 10.362, 6.472], [8.835, 9.25, 5.203], [9.372, 4.264, 15.861], [5.158, 0.416, 11.808], [10.26, 2.956, 8.845], [2.582, 0.539, 6.637], [6.294, 7.138, 6.694], [2.36, 0.555, 13.227], [7.734, 7.048, 6.013], [5.256, 6.007, 16.827], [8.164, 3.684, 10.417], [7.444, 5.097, 10.794], [6.565, 4.958, 12.159], [1.523, 5.835, 12.455], [1.492, 0.835, 10.647], [10.331, 5.324, 7.625], [6.23, 5.419, 9.784], [0.98, 5.04, 10.067], [8.768, 2.578, 9.402], [5.649, 2.649, 13.211], [3.7, 4.014, 5.946], [5.314, 8.178, 9.011], [6.904, 10.337, 18.916], [1.566, 7.316, 23.145], [5.063, 0.633, 24.673], [-0.185, 0.947, 22.846], [5.062, 3.44, 24.611], [9.543, 4.517, 18.652], [8.566, 2.066, 23.14], [5.046, 6.263, 19.056], [8.499, 2.315, 21.0], [1.563, 0.634, 24.668], [3.266, 3.83, 20.453], [6.85, 2.409, 19.028], [5.067, 8.694, 24.619], [5.066, 7.318, 23.149], [3.506, 5.023, 18.757], [1.324, 10.101, 20.601], [3.316, 9.982, 24.244], [1.639, 7.672, 21.057], [-0.183, 9.984, 24.242], [5.093, 4.923, 20.676], [3.315, 0.948, 22.853], [8.566, 5.881, 24.67], [5.06, 5.88, 24.672], [6.819, 8.726, 22.668], [1.633, 1.142, 19.414], [-0.185, 6.2, 22.85], [8.518, 1.051, 19.405], [5.012, 7.548, 20.953], [1.564, 5.88, 24.666], [3.315, 6.201, 22.85], [1.562, 3.441, 24.605], [6.814, 6.201, 22.857], [1.436, 4.682, 20.35], [3.308, 3.47, 22.655], [-0.188, 4.73, 24.235], [5.12, 10.074, 20.684], [-0.185, 8.721, 22.664], [5.022, 2.342, 20.89], [6.738, 3.736, 20.59], [3.311, 4.73, 24.236], [5.064, 2.066, 23.144], [8.646, 10.047, 20.772], [8.584, 7.546, 20.983], [6.816, 9.984, 24.248], [3.255, 10.372, 19.111], [1.564, 2.065, 23.137], [6.831, 8.936, 20.525], [1.568, 8.692, 24.614], [8.564, 3.442, 24.609], [-0.19, 3.472, 22.652], [-0.242, 3.718, 20.516], [8.158, 3.634, 17.462], [-0.122, 8.752, 20.625], [9.83, 9.94, 18.563], [6.813, 3.475, 22.658], [6.815, 0.951, 22.859], [8.567, 8.693, 24.622], [7.882, 3.799, 13.994], [-0.141, 2.092, 19.165], [6.813, 4.731, 24.241], [5.078, 0.967, 19.213], [3.333, 8.786, 20.518], [8.512, 4.899, 20.892], [8.57, 0.634, 24.67], [8.444, 6.258, 19.362], [3.142, 2.427, 18.872], [0.678, 8.478, 17.106], [6.933, 4.962, 18.794], [10.256, 4.011, 13.484], [3.324, 8.724, 22.663], [6.838, 7.524, 19.063], [8.566, 7.32, 23.15], [-0.02, 9.928, 17.154], [9.06, 6.097, 14.067], [1.919, 4.428, 14.882], [1.225, 0.335, 17.227], [1.176, 9.188, 12.435], [5.308, 4.702, 16.041], [1.082, 6.132, 17.127], [1.665, 2.283, 21.045], [2.118, 4.119, 17.14], [8.462, 1.7, 17.28], [3.754, 7.846, 18.71], [6.565, 3.859, 16.34], [3.32, 9.34, 16.973], [0.038, 7.073, 17.586], [9.506, 10.007, 16.035], [-0.071, 7.23, 19.14], [7.114, 0.126, 16.317], [3.861, 8.824, 12.673], [5.502, 5.008, 14.499], [5.011, 0.345, 17.222], [9.8, 7.443, 12.202], [6.077, 0.276, 14.367], [9.086, 6.895, 17.214], [9.141, 4.622, 14.392]]}, "notes_on_the_results": {"known_limit": "Where our DFT code holds a lanthanide's 4f shell in the core, it uses pslibrary's PAW files with an added f projector. That projector was set by agreement with VASP, so a repeat in VASP isn't wholly independent. "}, "run_times": ["melt and quench of 2 cells with the learned potential PET-MAD, 64 runs (168 atoms): 2,090 to 5,038 s each on 4 vCPUs (AMD EPYC, Intel Xeon).", "r²SCAN relaxation in our DFT code, 128 runs (168 atoms): 156 to 801 s each on 16 vCPUs (AMD EPYC, Intel Xeon).", "HSE06 single point in our DFT code, 4 runs (168 atoms): 459 to 855 s each on 16 vCPUs (AMD EPYC, Intel Xeon)."]}